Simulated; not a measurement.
{"formula": "Ba4PtAu", "space_group": "P4/mmm", "property": "Mössbauer parameters", "of": {"nucleus": "197Au"}, "method": {"name": "r²SCAN", "program": "dft", "known_error": "Those of linear gold(I) were 11 to 38% too small, and those of square-planar gold(III) up to 1.9 mm/s off, most of all where the measured one is near zero."}, "notes": ["Spin–orbit coupling is left out, which can move the gradients at and beside Pt and Au. In our tests it moved some heavy elements' by next to nothing, and Bi's in Bi₂Se₃ by over half.", "The line was fitted to shifts from −1.47 to +2.45 mm/s, so one outside that range may be further off."], "values": {"sites": {"Au": {"isomer_shift_mm_per_s": null, "quadrupole_splitting_mm_per_s": 0.2, "Vzz_1e21_V_per_m2": 1.87, "asymmetry": 0, "Vzz_axis": "along c"}}}, "structure": {"cell": {"a": 5.503, "c": 7.798}, "sites": [["Ba", "4i", 0, 0.5, 0.2415], ["Pt", "1a", 0, 0, 0], ["Au", "1d", 0.5, 0.5, 0.5]], "relaxed_in": "r²SCAN", "starting_structure": "a calculated one from the Alexandria database"}, "ground_state": {"method": "r²SCAN", "program": "dft", "energy_above_hull_meV_per_atom": 36, "magnetic_order": "none"}, "notes_on_the_results": {"notes": ["The parameters are for atoms at rest. Velocities are for the γ ray of 77.3 keV. The splitting has the sign of eQVzz, for the ground level's tabulated quadrupole moment Q of +547 mb (Stone, IAEA, INDC(NDS)-0833, 2021).", "At Au the isomer shift comes out as +7.44 mm/s.", "By Löwdin's projections in the DFT code, Au's d orbitals hold 9.68 electrons, and dxy + dx²−y² − (dxz + dyz)/2 − dz² is +0.01, with z along the axis of Vzz. These counts move charge from anions to cations, so they compare only between sites with like neighbours, and to about 0.03 electron. A positive imbalance makes Vzz more positive, but uneven p orbitals, which aren't counted, often outweigh it.", "The isomer shift is against a source in Pt, from the density at the nucleus by a straight line that is fitted to the measured shifts of 12 sites. It misses those by nearly a fifth of their range, so the shift isn't given as a value."]}, "run_times": {"this_property": ["r²SCAN single point with electric field gradients (6 atoms, 1,694 k-points): 98 s on 4 vCPUs (Intel Xeon).", "r²SCAN single point with electric field gradients on a coarser k-mesh as a check (6 atoms, 768 k-points): 38 s on 4 vCPUs (Intel Xeon).", "r²SCAN single point (6 atoms, 392 k-points): 33 s on 4 vCPUs (Intel Xeon).", "Together these used 11 vCPU-minutes."]}}